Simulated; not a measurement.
{"formula": "MgZnTe2", "space_group": "Pmn2_1", "property": "refractive index and optical absorption", "method": {"name": "r²SCAN+rVV10 by independent particles, moved to HSE06's gap, without excitons, local fields, phonons or spin–orbit coupling", "program": "dft", "known_error": "In our tests on 54 crystals with direct gaps over 1.2 eV, it missed the refractive index measured below the gap by 3% on average, while Abbe numbers were about a quarter too high, and absorption near the edge was often only half the measured."}, "notes": ["The onsets share the error of HSE06's gap. In our tests on 150 semiconductors to which it gave 1 to 4 eV, HSE06 missed the measured gap by 0.3 eV on average, and was up to about 1 eV too narrow in ionic ones.", "The remaining notes are on the crystal's structure and ground state.", "The gap in r²SCAN+rVV10 is typically 20 to 30% too narrow, by our tests.", "With spin–orbit coupling a gap in r²SCAN+rVV10 is usually too narrow, so it needn't be nearer the real one than the gap without."], "caution": "Some of these results are doubtful; see the notes after them.", "structure": {"cell": {"a": 4.396, "b": 7.728, "c": 7.226}, "sites": [["Mg", "2a", 0, 0.086, 0], ["Zn", "2a", 0, 0.4233, 0.4981], ["Te", "2a", 0, 0.0997, 0.617], ["Te", "2a", 0, 0.4262, 0.1305]], "relaxed_in": "r²SCAN+rVV10", "starting_structure": "a calculated one from the Alexandria database"}, "values": {"refractive_index_at_long_wavelengths": 2.49, "electronic_permittivity": 6.18, "refractive_index_at_589_nm": 2.68, "refractive_index_at_589_nm_by_polarisation": {"along a": 2.68, "along b": 2.66, "along c": 2.7}, "birefringence_at_long_wavelengths": 0.029, "birefringence_at_589_nm": 0.041, "abbe_number": null, "onset_of_direct_absorption_at_1_per_μm_eV": 2.75, "onset_above_band_gap_eV": 0.06, "onset_of_direct_absorption_at_10_per_μm_eV": 3.47, "direct_absorption_at_589_nm_per_μm": 0, "efficiency_of_an_ideal_solar_cell_0.5_μm_thick_by_direct_absorption_percent": 7.8}, "ground_state": {"method": "r²SCAN+rVV10", "program": "dft", "energy_above_hull_meV_per_atom": 21, "magnetic_order": "none"}, "notes_on_the_results": {"notes": ["Every transition is moved up by 0.39 eV, which makes the least direct gap 2.69 eV, as in HSE06. That is also its band gap.", "The transition across r²SCAN+rVV10's least direct gap, at Γ, is allowed: its Kane energy 2|p|²/m is 4.26 eV, as a mean over polarisations (13 along a, 0.00 along b and 0.00 along c). Another strong transition lies only 0.06 eV higher, and isn't counted.", "The polarisations' onsets lie close together: their spread, from where one reaches 1 per μm to where all do, is 0.06 eV.", "Up to 10 eV, the mean ε₂, smoothed, has peaks of 12 at 4.7 eV and 12 at 5.6 eV.", "The mean index rises by 0.1866 from 656 to 486 nm, for an Abbe number of 9.0, which doesn't count, since the crystal absorbs at or near those wavelengths.", "Sunlight (AM1.5G) offers 4.1 mA/cm² above the band gap of 2.69 eV, of which a film 500 nm thick on a mirror, with no reflection at its front, absorbs 3.6. With only the radiative loss of a perfect absorber with that gap, a film's efficiency would be 7.8%.", "Spin–orbit coupling, which is left out, narrows the least direct gap by 0.29 eV, and may move the onsets by as much.", "The remaining notes are on the crystal's structure and ground state.", "Another structure of this formula, one from Alexandria in space group I-42d, lies 5 meV per atom below the crystal."]}, "run_times": {"this_property": ["HSE06 single point with band energies (8 atoms, 54 k-points, bands at 4 k-points): 30 s on 16 vCPUs (AMD EPYC).", "r²SCAN+rVV10 single point with independent-particle optics, 2 runs (8 atoms, 72 k-points): 29 s (1 k-point for the optics, 16 empty bands) and 3.7 min (44 empty bands) on 4 vCPUs (AMD EPYC).", "Together these used 25 vCPU-minutes."]}}